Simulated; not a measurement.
{"formula": "KMnPO4", "space_group": "P-1", "property": "infrared spectrum", "method": {"name": "r²SCAN+U (U = 1.7 eV on Mn), from the harmonic vibrations at Γ and the Born charges, with those charges from Berry phases, and with the electronic permittivity in HSE06", "program": "dft", "known_error": "In our tests of r²SCAN on 200 measured infrared and Raman lines of 41 crystals, half of the frequencies were within 1.6% and nine in ten within 7%, soft ones worst, but no intensity was compared with a measurement; none of those tests was on a magnet."}, "notes": ["In our tests HSE06's electronic permittivity was 5% below the measured one in MnO, and 7 to 25% below PBEsol+U's in four oxides.", "By symmetry, the optical modes are 42Ag, seen in Raman spectra alone; and 39Au, seen in infrared spectra alone.", "Only a few kinds of bond are examined in naming a mode's motion, so it may also stretch others.", "The lines are at their harmonic, transverse frequencies. Stability away from Γ wasn't calculated. Intensities are areas, averaged over directions and for a mole of the formula as it's written. A relative one has the largest as 100, and is null where symmetry forbids the line. Only the main shares of the kinetic energy are given.", "The remaining notes are on the crystal's structure and ground state.", "In our tests on oxides of divalent Mn or Ni, the gap in r²SCAN with a U was mostly too narrow, by up to 1.8 eV.", "r²SCAN+U can choose the wrong magnetic order, or give one to a crystal that really has none."], "caution": "The crystal's structure or ground state is in some doubt; see the notes after the results.", "values": {"infrared_active_lines": 39, "strongest_line_cm-1": 1013, "its_intensity_km_per_mol": 778, "total_intensity_km_per_mol": 3722, "highest_polar_longitudinal_frequency_cm-1": 1124, "lines": [{"frequency_cm-1": 36, "symmetry": "Ag", "relative_intensity": null, "raman_active": true, "kinetic_energy": "O 64%, K 20%"}, {"frequency_cm-1": 46, "symmetry": "Au", "relative_intensity": 0, "raman_active": false, "kinetic_energy": "O 42%, K 27%, Mn 24%"}, {"frequency_cm-1": 57, "symmetry": "Ag", "relative_intensity": null, "raman_active": true, "kinetic_energy": "O 53%, Mn 26%"}, {"frequency_cm-1": 62, "symmetry": "Ag", "relative_intensity": null, "raman_active": true, "kinetic_energy": "O 46%, Mn 34%"}, {"frequency_cm-1": 75, "symmetry": "Au", "relative_intensity": 0, "raman_active": false, "kinetic_energy": "O 54%, K 19%, Mn 17%"}, {"frequency_cm-1": 79, "symmetry": "Au", "relative_intensity": 2, "raman_active": false, "kinetic_energy": "O 40%, K 30%, Mn 19%"}, {"frequency_cm-1": 85, "symmetry": "Ag", "relative_intensity": null, "raman_active": true, "kinetic_energy": "Mn 43%, O 34%, K 18%"}, {"frequency_cm-1": 89, "symmetry": "Ag", "relative_intensity": null, "raman_active": true, "kinetic_energy": "K 39%, O 32%, Mn 25%"}, {"frequency_cm-1": 90, "symmetry": "Ag", "relative_intensity": null, "raman_active": true, "kinetic_energy": "Mn 40%, O 39%"}, {"frequency_cm-1": 91, "symmetry": "Au", "relative_intensity": 3, "raman_active": false, "kinetic_energy": "K 36%, O 34%, Mn 27%"}, {"frequency_cm-1": 94, "symmetry": "Au", "relative_intensity": 5, "raman_active": false, "kinetic_energy": "O 43%, K 38%, Mn 17%"}, {"frequency_cm-1": 102, "symmetry": "Ag", "relative_intensity": null, "raman_active": true, "kinetic_energy": "K 77%, O 16%"}, {"frequency_cm-1": 105, "symmetry": "Au", "relative_intensity": 0, "raman_active": false, "kinetic_energy": "O 57%, K 23%"}, {"frequency_cm-1": 110, "symmetry": "Ag", "relative_intensity": null, "raman_active": true, "kinetic_energy": "K 45%, O 33%"}, {"frequency_cm-1": 113, "symmetry": "Au", "relative_intensity": 0, "raman_active": false, "kinetic_energy": "K 65%, O 20%"}, {"frequency_cm-1": 115, "symmetry": "Ag", "relative_intensity": null, "raman_active": true, "kinetic_energy": "O 43%, K 25%, Mn 24%"}, {"frequency_cm-1": 123, "symmetry": "Ag", "relative_intensity": null, "raman_active": true, "kinetic_energy": "O 40%, K 39%"}, {"frequency_cm-1": 123, "symmetry": "Au", "relative_intensity": 1, "raman_active": false, "kinetic_energy": "O 44%, Mn 37%, K 16%"}, {"frequency_cm-1": 127, "symmetry": "Ag", "relative_intensity": null, "raman_active": true, "kinetic_energy": "K 76%"}, {"frequency_cm-1": 129, "symmetry": "Ag", "relative_intensity": null, "raman_active": true, "kinetic_energy": "K 37%, O 36%, P 19%"}, {"frequency_cm-1": 131, "symmetry": "Au", "relative_intensity": 2, "raman_active": false, "kinetic_energy": "O 51%, K 43%"}, {"frequency_cm-1": 138, "symmetry": "Au", "relative_intensity": 2, "raman_active": false, "kinetic_energy": "K 64%, O 18%"}, {"frequency_cm-1": 143, "symmetry": "Au", "relative_intensity": 2, "raman_active": false, "kinetic_energy": "O 49%, K 21%, Mn 21%"}, {"frequency_cm-1": 148, "symmetry": "Ag", "relative_intensity": null, "raman_active": true, "kinetic_energy": "K 65%, O 26%"}, {"frequency_cm-1": 152, "symmetry": "Au", "relative_intensity": 7, "raman_active": false, "kinetic_energy": "K 62%, O 31%"}, {"frequency_cm-1": 158, "symmetry": "Ag", "relative_intensity": null, "raman_active": true, "kinetic_energy": "K 52%, O 24%"}, {"frequency_cm-1": 160, "symmetry": "Ag", "relative_intensity": null, "raman_active": true, "kinetic_energy": "K 61%, Mn 19%, O 18%"}, {"frequency_cm-1": 170, "symmetry": "Au", "relative_intensity": 0, "raman_active": false, "kinetic_energy": "K 74%"}, {"frequency_cm-1": 186, "symmetry": "Au", "relative_intensity": 3, "raman_active": false, "kinetic_energy": "O 55%, P 17%"}, {"frequency_cm-1": 193, "symmetry": "Ag", "relative_intensity": null, "raman_active": true, "kinetic_energy": "Mn 56%, O 32%"}, {"frequency_cm-1": 202, "symmetry": "Ag", "relative_intensity": null, "raman_active": true, "kinetic_energy": "O 74%"}, {"frequency_cm-1": 229, "symmetry": "Au", "relative_intensity": 9, "raman_active": false, "kinetic_energy": "Mn 47%, O 47%"}, {"frequency_cm-1": 231, "symmetry": "Ag", "relative_intensity": null, "raman_active": true, "kinetic_energy": "O 53%, Mn 22%, P 22%", "motion": "shifts PO₄ groups"}, {"frequency_cm-1": 249, "symmetry": "Ag", "relative_intensity": null, "raman_active": true, "kinetic_energy": "Mn 42%, O 41%, P 15%"}, {"frequency_cm-1": 256, "symmetry": "Au", "relative_intensity": 10, "raman_active": false, "kinetic_energy": "O 50%, Mn 30%, P 19%"}, {"frequency_cm-1": 260, "symmetry": "Au", "relative_intensity": 8, "raman_active": false, "kinetic_energy": "O 66%, Mn 29%"}, {"frequency_cm-1": 266, "symmetry": "Ag", "relative_intensity": null, "raman_active": true, "kinetic_energy": "O 46%, Mn 44%"}, {"frequency_cm-1": 271, "symmetry": "Au", "relative_intensity": 9, "raman_active": false, "kinetic_energy": "Mn 48%, O 41%"}, {"frequency_cm-1": 276, "symmetry": "Ag", "relative_intensity": null, "raman_active": true, "kinetic_energy": "O 55%, Mn 37%"}, {"frequency_cm-1": 293, "symmetry": "Ag", "relative_intensity": null, "raman_active": true, "kinetic_energy": "O 81%", "motion": "turns PO₄ groups"}, {"frequency_cm-1": 296, "symmetry": "Au", "relative_intensity": 11, "raman_active": false, "kinetic_energy": "O 61%, Mn 31%"}, {"frequency_cm-1": 316, "symmetry": "Ag", "relative_intensity": null, "raman_active": true, "kinetic_energy": "O 66%, Mn 28%", "motion": "stretches Mn–O"}, {"frequency_cm-1": 317, "symmetry": "Au", "relative_intensity": 3, "raman_active": false, "kinetic_energy": "O 52%, Mn 39%"}, {"frequency_cm-1": 334, "symmetry": "Ag", "relative_intensity": null, "raman_active": true, "kinetic_energy": "O 60%, Mn 34%", "motion": "stretches Mn–O"}, {"frequency_cm-1": 341, "symmetry": "Au", "relative_intensity": 7, "raman_active": false, "kinetic_energy": "O 60%, Mn 33%", "motion": "stretches Mn–O"}, {"frequency_cm-1": 415, "symmetry": "Au", "relative_intensity": 2, "raman_active": false, "kinetic_energy": "O 94%", "motion": "bends PO₄ groups"}, {"frequency_cm-1": 419, "symmetry": "Ag", "relative_intensity": null, "raman_active": true, "kinetic_energy": "O 94%", "motion": "bends PO₄ groups"}, {"frequency_cm-1": 423, "symmetry": "Au", "relative_intensity": 2, "raman_active": false, "kinetic_energy": "O 94%", "motion": "bends PO₄ groups"}, {"frequency_cm-1": 428, "symmetry": "Ag", "relative_intensity": null, "raman_active": true, "kinetic_energy": "O 93%", "motion": "bends PO₄ groups"}, {"frequency_cm-1": 451, "symmetry": "Au", "relative_intensity": 6, "raman_active": false, "kinetic_energy": "O 94%", "motion": "bends PO₄ groups"}, {"frequency_cm-1": 454, "symmetry": "Ag", "relative_intensity": null, "raman_active": true, "kinetic_energy": "O 93%", "motion": "bends PO₄ groups"}, {"frequency_cm-1": 461, "symmetry": "Ag", "relative_intensity": null, "raman_active": true, "kinetic_energy": "O 96%", "motion": "bends PO₄ groups"}, {"frequency_cm-1": 465, "symmetry": "Au", "relative_intensity": 2, "raman_active": false, "kinetic_energy": "O 95%", "motion": "bends PO₄ groups"}, {"frequency_cm-1": 539, "symmetry": "Au", "relative_intensity": 8, "raman_active": false, "kinetic_energy": "O 74%, P 25%", "motion": "bends PO₄ groups"}, {"frequency_cm-1": 551, "symmetry": "Ag", "relative_intensity": null, "raman_active": true, "kinetic_energy": "O 76%, P 23%", "motion": "bends PO₄ groups"}, {"frequency_cm-1": 559, "symmetry": "Au", "relative_intensity": 5, "raman_active": false, "kinetic_energy": "O 71%, P 28%", "motion": "bends PO₄ groups"}, {"frequency_cm-1": 565, "symmetry": "Ag", "relative_intensity": null, "raman_active": true, "kinetic_energy": "O 72%, P 26%", "motion": "bends PO₄ groups"}, {"frequency_cm-1": 565, "symmetry": "Au", "relative_intensity": 5, "raman_active": false, "kinetic_energy": "O 73%, P 25%", "motion": "bends PO₄ groups"}, {"frequency_cm-1": 578, "symmetry": "Ag", "relative_intensity": null, "raman_active": true, "kinetic_energy": "O 76%, P 22%", "motion": "bends PO₄ groups"}, {"frequency_cm-1": 585, "symmetry": "Ag", "relative_intensity": null, "raman_active": true, "kinetic_energy": "O 74%, P 23%", "motion": "bends PO₄ groups"}, {"frequency_cm-1": 594, "symmetry": "Au", "relative_intensity": 16, "raman_active": false, "kinetic_energy": "O 73%, P 23%", "motion": "bends PO₄ groups"}, {"frequency_cm-1": 600, "symmetry": "Au", "relative_intensity": 15, "raman_active": false, "kinetic_energy": "O 78%, P 20%", "motion": "bends PO₄ groups"}, {"frequency_cm-1": 602, "symmetry": "Ag", "relative_intensity": null, "raman_active": true, "kinetic_energy": "O 75%, P 22%", "motion": "bends PO₄ groups"}, {"frequency_cm-1": 609, "symmetry": "Au", "relative_intensity": 0, "raman_active": false, "kinetic_energy": "O 79%, P 18%", "motion": "bends PO₄ groups"}, {"frequency_cm-1": 618, "symmetry": "Ag", "relative_intensity": null, "raman_active": true, "kinetic_energy": "O 83%", "motion": "bends PO₄ groups"}, {"frequency_cm-1": 943, "symmetry": "Ag", "relative_intensity": null, "raman_active": true, "kinetic_energy": "O 98%", "motion": "stretches P–O symmetrically"}, {"frequency_cm-1": 945, "symmetry": "Au", "relative_intensity": 2, "raman_active": false, "kinetic_energy": "O 99%", "motion": "stretches P–O symmetrically"}, {"frequency_cm-1": 953, "symmetry": "Ag", "relative_intensity": null, "raman_active": true, "kinetic_energy": "O 98%", "motion": "stretches P–O symmetrically"}, {"frequency_cm-1": 953, "symmetry": "Au", "relative_intensity": 2, "raman_active": false, "kinetic_energy": "O 99%", "motion": "stretches P–O symmetrically"}, {"frequency_cm-1": 991, "symmetry": "Ag", "relative_intensity": null, "raman_active": true, "kinetic_energy": "O 58%, P 42%", "motion": "stretches P–O antisymmetrically"}, {"frequency_cm-1": 992, "symmetry": "Au", "relative_intensity": 72, "raman_active": false, "kinetic_energy": "O 58%, P 42%", "motion": "stretches P–O antisymmetrically"}, {"frequency_cm-1": 997, "symmetry": "Au", "relative_intensity": 71, "raman_active": false, "kinetic_energy": "O 59%, P 41%", "motion": "stretches P–O antisymmetrically"}, {"frequency_cm-1": 1007, "symmetry": "Ag", "relative_intensity": null, "raman_active": true, "kinetic_energy": "O 58%, P 42%", "motion": "stretches P–O antisymmetrically"}, {"frequency_cm-1": 1013, "symmetry": "Au", "relative_intensity": 100, "raman_active": false, "kinetic_energy": "O 58%, P 42%", "motion": "stretches P–O antisymmetrically"}, {"frequency_cm-1": 1018, "symmetry": "Ag", "relative_intensity": null, "raman_active": true, "kinetic_energy": "O 59%, P 40%", "motion": "stretches P–O antisymmetrically"}, {"frequency_cm-1": 1036, "symmetry": "Au", "relative_intensity": 49, "raman_active": false, "kinetic_energy": "O 56%, P 44%", "motion": "stretches P–O antisymmetrically"}, {"frequency_cm-1": 1039, "symmetry": "Ag", "relative_intensity": null, "raman_active": true, "kinetic_energy": "O 56%, P 44%", "motion": "stretches P–O antisymmetrically"}, {"frequency_cm-1": 1059, "symmetry": "Ag", "relative_intensity": null, "raman_active": true, "kinetic_energy": "O 56%, P 43%", "motion": "stretches P–O antisymmetrically"}, {"frequency_cm-1": 1060, "symmetry": "Au", "relative_intensity": 19, "raman_active": false, "kinetic_energy": "O 58%, P 42%", "motion": "stretches P–O antisymmetrically"}, {"frequency_cm-1": 1073, "symmetry": "Ag", "relative_intensity": null, "raman_active": true, "kinetic_energy": "O 58%, P 42%", "motion": "stretches P–O antisymmetrically"}, {"frequency_cm-1": 1096, "symmetry": "Au", "relative_intensity": 12, "raman_active": false, "kinetic_energy": "O 58%, P 42%", "motion": "stretches P–O antisymmetrically"}]}, "structure": {"cell": {"a": 5.49, "b": 8.647, "c": 8.846, "alpha": 87.6, "beta": 89.26, "gamma": 87.82}, "sites": [["K", "2i", 0.2175, 0.0079, 0.1702], ["K", "2i", 0.2387, 0.502, 0.3196], ["Mn", "2i", 0.2759, 0.6756, 0.8951], ["Mn", "2i", 0.312, 0.1552, 0.5816], ["P", "2i", 0.2174, 0.7974, 0.5546], ["P", "2i", 0.23, 0.2996, 0.9069], ["O", "2i", -0.0025, 0.7201, 0.4883], ["O", "2i", 0.0392, 0.7413, 0.0627], ["O", "2i", 0.1737, 0.8282, 0.7234], ["O", "2i", 0.2405, 0.4582, 0.8222], ["O", "2i", 0.2641, 0.9531, 0.4667], ["O", "2i", 0.3523, 0.1727, 0.8112], ["O", "2i", 0.3619, 0.3019, 0.0606], ["O", "2i", 0.4491, 0.6941, 0.5328]], "relaxed_in": "r²SCAN+U (U = 1.7 eV on Mn)", "starting_structure": "a calculated one from the Materials Project"}, "ground_state": {"method": "r²SCAN+U", "program": "dft", "energy_above_hull_meV_per_atom": 0, "magnetic_order": "antiferromagnetic"}, "notes_on_the_results": {"notes": ["The Born charges, as means over directions and each element's atoms, are 1.21 for K, 2.14 for Mn, 3.29 for P and −1.66 for O. A line's dipole needn't follow from the mean Born charges, since their principal values run from −2.75 to −1.06 for O.", "The remaining notes are on the crystal's structure and ground state.", "In rougher runs, whose k-points may differ, another magnetic order lies only 1.5 meV per Mn above the one that is given, and has a gap in r²SCAN+U that is about 0.4 eV narrower."]}, "run_times": {"this_property": ["r²SCAN+U finite-difference Γ-point phonons with their ground state (56 atoms, 18 k-points, spin-polarised): 72 min on 16 vCPUs (Intel Xeon).", "r²SCAN+U single point with Berry-phase polarisation, 85 runs (56 atoms, 3×3×3 k-mesh, spin-polarised): 39 s to 3.0 min each on 16 vCPUs, summing to 2.2 h.", "HSE06 single point (56 atoms, 6 k-points, spin-polarised): 2.5 min on 16 vCPUs (Intel Xeon).", "HSE06 DFPT permittivity and Born charges with their ground state (56 atoms, 6 k-points, further k-points of its own for the field's response, spin-polarised): 27 min on 32 vCPUs (Intel Xeon).", "Together these used 69 vCPU-hours."]}}